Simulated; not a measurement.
{"formula": "NaC2N3", "space_group": "P2_1/c", "property": "band gap", "method": {"name": "HSE06, without phonons or spin–orbit coupling, but for the values that name the coupling", "program": "dft", "known_error": "In our tests on crystals other than halides to which it gave 4 to 6 eV, HSE06 missed 14 measured band gaps by 0.4 eV on average, nearly always too narrow, and 28 edges of absorption by as much, either way."}, "notes": ["Coordinates of k are in the reciprocal axes of the conventional cell."], "caution": "The crystal's structure or ground state is in some doubt; see the notes after the results.", "values": {"band_gap_eV": 4.79, "gap_type": "direct", "valence_top_at": "zone-boundary point k = (0, 0.5, 0.5)", "conduction_bottom_at": "zone-boundary point k = (0, 0.5, 0.5)", "least_direct_gap_eV": 4.79, "band_gap_with_spin_orbit_eV": 4.79}, "structure": {"cell": {"a": 3.532, "b": 23.23, "c": 11.024, "beta": 98.72}, "sites": [["Na", "4e", 0.117, 0.0106, 0.3535], ["Na", "4e", 0.2385, 0.6128, 0.5723], ["Na", "4e", 0.3382, 0.2439, 0.5094], ["C", "4e", 0.0761, 0.2077, 0.7682], ["C", "4e", 0.2088, 0.7053, 0.2729], ["C", "4e", 0.2989, 0.029, 0.1211], ["C", "4e", 0.3754, 0.6474, 0.1232], ["C", "4e", 0.4421, 0.0944, 0.5308], ["C", "4e", 0.47, 0.6176, 0.3225], ["N", "4e", 0.0585, 0.7454, 0.8133], ["N", "4e", 0.2005, 0.5171, 0.6459], ["N", "4e", 0.2135, 0.1725, 0.8378], ["N", "4e", 0.2279, 0.6983, 0.1526], ["N", "4e", 0.3238, 0.0519, 0.569], ["N", "4e", 0.3385, 0.6676, 0.3617], ["N", "4e", 0.4011, 0.0794, 0.0878], ["N", "4e", 0.4251, 0.6422, 0.0042], ["N", "4e", 0.4801, 0.6043, 0.2036]], "relaxed_in": "r²SCAN", "starting_structure": "a calculated one from the Materials Project"}, "ground_state": {"method": "r²SCAN", "program": "dft", "energy_above_hull_meV_per_atom": 37, "band_gap_eV": 3.93, "magnetic_order": "none"}, "notes_on_the_results": {"notes": ["The conduction bands are as low at Γ, to within 0.01 eV.", "Spin–orbit coupling doesn't change the gap in r²SCAN on this structure, and so is taken not to change HSE06's.", "The remaining notes are on the crystal's structure and ground state.", "Learned potentials relaxed some other structures of this formula and put them higher, and DFT didn't calculate them, so one may still be lower."]}, "run_times": {"this_property": ["HSE06 single point with band energies (72 atoms, 10 k-points, bands at 6 k-points): 72 s on 32 vCPUs (Intel Xeon).", "r²SCAN+SOC single point with band energies (72 atoms, 12 k-points, with a search for the band edges over many further k-points): 61 s on 16 vCPUs (Intel Xeon).", "Together these used 55 vCPU-minutes.", "Of these, the runs added for a study of the band edges with spin–orbit coupling (methods run: r²SCAN+SOC) used 16 vCPU-minutes.", "A calculation may also rest on runs that weren't added for it."]}}